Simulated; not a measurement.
{"material": "amorphous SiO₂/largely crystalline HfO₂ with an oxide layer of Sc, at 10.9×10¹⁴ cations/cm²", "family": "thinner and thicker dipole layers between amorphous silica and largely crystalline hafnia", "design": {"dopant": "Sc", "codopant": null, "share": 50, "cations": 12}, "added_cations_1e14_per_cm2": {"Sc": 10.88}, "method": "Learned potentials made this structure. NEP89 quenched the two films, and PET-MAD relaxed them, and then, with every mass set to 25 u, melted the middle of the stack at 5000 K, held it at 3200 K for 4.5 ps, cooled it to 1400 K in 9 ps and then to 100 K, and relaxed it. r²SCAN at 500 eV (PAW, Γ point, dipole correction) then relaxed it for up to 12 steps, towards 0.12 eV/Å. Atoms tagged 0 stayed where the potentials put them, and those tagged 2 moved as one body. The undoped stacks' and crystalline oxides' values were calculated beforehand in the DFT code, with the same PAW files. A threshold shift is the vacuum step of a blank, which is the same stack with a layer of HfO₂, less this stack's. The blank's layer has as many cations as this one. What HSE06 adds to the blank is taken from a blank with eight. No cell was tested for whether bonds still join the silica to the hafnia.", "check_against_measurements": "At this dose the method failed its check. With La, Al and Y, mean shifts from the blank were 0.37 V off, where predicting no shift gives 0.29, though the three came out in the measured order. From the stack with no layer, which wasn't the check's zero, they were 0.20 V off. The measured values were interpolated or scaled from other doses, and the other elements and quantities are unchecked at this one. Measured with Sc alone, in other stacks: −0.05 V for a whole film of its oxide, with fixed charge taken out (Adachi et al., ECS Transactions 11(4), 157, 2007).", "limits": "There is no silicon channel, gate metal or fixed charge, and the layer was put at the interface by hand. The potentials have no explicit long-range electrostatics. PET-MAD's energies favour large dipoles more than r²SCAN's do, so it probably exaggerates differences between layers. The slab's free faces can set its gap. The melt's height is fixed by an assumed volume for each oxide, which the added thickness mostly repeats.", "note": "This is one small glass. Its step scatters from glass to glass by 0.6 to 1.2 V, depending on the layer, so only the mean of many is a prediction. A state's shares are as the DFT code divides it among the atoms, and another division would give other shares.", "zero_of_the_shifts": "The blank only adds HfO₂ to HfO₂, which should shift nothing, yet its vacuum step lies 0.41 ± 0.05 V from that of the stack with no layer, for an unknown cause. So the zero of these shifts is unsure by about that much, and those from the blank were mostly more negative than the measured ones. This layer's mean shift is negative from the blank and positive from the stack with no layer, so the calculation doesn't show which way it moves a threshold.", "threshold_shift_of_all_cells_V": {"mean": -0.152, "standard_error": 0.078, "cells": 127, "mean_from_the_stack_with_no_layer": 0.263}, "r2SCAN": {"vacuum_step_hafnia_less_silica_eV": -1.664, "slab_gap_eV": 3.776, "highest_filled_state_shares": {"Si": 0.03, "O": 0.95, "Hf": 0.0, "Sc": 0.02}, "lowest_empty_state_shares": {"Si": 0.0, "O": 0.39, "Hf": 0.57, "Sc": 0.03}, "threshold_shift_V": 0.059, "largest_force_left_eV_per_angstrom": 0.057, "dopants": {"Sc": {"effective_coordination_number": 4.87, "oxygen_bond_angstrom": 2.078, "share_of_its_oxygens_on_Si": 0.52, "share_of_its_oxygens_on_Hf": 0.55}}, "Si_O_Si_bridges": 37, "oxygens_on_one_Si": 22, "O_O_bonds": 0}, "structure_from_the_learned_potentials": {"cell_angstrom": [10.5, 10.5, 30.0], "elements": "Si Si Si O Si O Si O O O O Si Si Si Si O O Si O Si Si O O Si O Si O O Si O O Si O Si O Si Si O Si Si Si O O O O O O O O Si O O O O Si O O O O O O O O O O O O O O O O O O Hf Hf O O O O O O O O O Hf O O O O O O O O Hf O O O Hf O Hf O O Hf O Hf Hf Hf O O O Hf O O Hf Hf O O Hf O O Hf Hf O O O Hf Hf O O Hf Hf O Hf O O O O Hf Hf O O Hf O O O O Sc Sc O O O O Sc O Sc Sc O Sc Sc O O O O O O O Sc Sc O Sc Sc O O Sc", "tags": "101111000111011101011101101001101000010001110000010101001001000001010111211112112111222122212111221211221122222222112222112121111211212112121221111111111111111111111111111111", "positions_angstrom": [[1.035, 4.807, 16.095], [4.583, 10.281, 6.278], [4.529, 6.117, 10.69], [9.776, 10.268, 12.351], [0.543, 9.137, 12.482], [7.309, 3.621, 10.208], [7.96, 3.932, 8.663], [3.571, 0.845, 5.52], [2.392, 4.998, 7.782], [1.878, 3.48, 15.659], [5.742, 6.847, 9.829], [8.96, 6.694, 12.213], [2.43, 1.911, 6.037], [3.002, 10.479, 11.496], [5.66, 3.222, 10.255], [3.054, 0.689, 10.009], [4.439, 0.126, 7.881], [10.448, 1.264, 15.644], [9.932, 1.533, 7.536], [5.9, 2.579, 13.099], [8.837, 10.096, 10.966], [4.699, 6.656, 12.224], [4.771, 2.489, 9.058], [5.916, 8.637, 15.583], [4.819, 4.539, 10.623], [3.667, 1.329, 8.682], [3.157, 6.395, 9.887], [2.744, 3.464, 5.608], [8.448, 7.494, 6.834], [10.374, 7.608, 12.506], [4.329, 9.61, 11.839], [3.612, 7.319, 6.565], [1.183, 9.258, 13.929], [7.721, 10.218, 6.096], [0.664, 5.128, 5.916], [2.115, 6.365, 8.613], [6.062, 6.389, 8.303], [7.37, 1.923, 13.541], [2.249, 4.91, 6.157], [8.604, 1.15, 8.39], [9.87, 1.815, 5.932], [2.643, 1.164, 12.546], [9.632, 8.879, 10.27], [8.967, 6.428, 10.557], [9.361, 3.34, 5.595], [0.924, 1.578, 5.467], [7.606, 2.42, 8.205], [9.434, 7.773, 8.112], [8.337, 8.736, 5.794], [9.837, 7.399, 9.608], [4.711, 6.505, 7.443], [5.565, 2.255, 11.568], [7.852, 10.403, 7.709], [7.394, 10.029, 11.687], [9.651, 4.77, 6.338], [9.295, 4.494, 7.911], [0.734, 6.627, 9.391], [6.132, 10.405, 5.751], [3.072, 6.178, 5.508], [6.186, 4.125, 13.565], [4.128, 8.732, 5.978], [7.008, 7.414, 7.528], [8.808, 6.131, 6.004], [6.715, 4.896, 8.293], [2.352, 7.602, 7.574], [1.669, 9.466, 11.376], [8.712, 0.802, 5.353], [7.684, 7.584, 12.59], [2.51, 1.845, 7.664], [8.927, 0.848, 9.939], [9.783, 6.946, 18.971], [9.042, 5.263, 12.923], [8.641, 1.667, 24.574], [3.087, 6.917, 20.516], [8.294, 10.442, 20.539], [10.284, 4.619, 17.147], [9.957, 1.684, 17.2], [8.61, 3.418, 22.619], [1.916, 3.052, 18.746], [7.205, 1.79, 20.34], [0.956, 8.653, 24.647], [1.783, 7.064, 18.976], [4.493, 5.207, 20.967], [1.91, 1.611, 20.772], [4.765, 5.155, 23.104], [8.644, 8.659, 24.583], [8.608, 10.406, 22.627], [7.102, 8.927, 16.67], [5.885, 3.408, 22.807], [3.395, 1.659, 24.586], [8.613, 6.917, 22.618], [4.538, 8.588, 20.91], [0.64, 6.911, 22.818], [3.118, 3.332, 20.478], [1.728, 10.464, 18.761], [9.777, 5.245, 20.911], [3.396, 8.65, 24.574], [7.354, 6.908, 24.2], [7.719, 3.878, 15.747], [10.021, 5.163, 23.105], [7.196, 5.198, 20.923], [5.778, 7.218, 14.811], [7.349, 3.413, 24.2], [3.361, 6.888, 22.626], [8.447, 6.944, 20.51], [3.064, 10.415, 20.506], [10.021, 8.658, 23.117], [3.355, 10.412, 22.629], [3.356, 3.399, 22.62], [3.394, 5.146, 24.58], [10.021, 1.66, 23.112], [0.954, 1.661, 24.642], [0.951, 5.161, 24.638], [7.352, 10.41, 24.208], [5.811, 8.593, 19.294], [2.003, 5.074, 20.504], [0.633, 3.41, 22.821], [2.105, 10.406, 24.217], [6.205, 8.656, 24.631], [0.634, 10.408, 22.834], [8.338, 3.485, 20.554], [5.863, 5.238, 19.416], [6.2, 5.159, 24.629], [6.886, 10.299, 18.927], [8.641, 5.167, 24.57], [0.523, 5.319, 19.051], [5.587, 1.485, 18.844], [6.96, 6.912, 19.002], [7.206, 8.673, 20.774], [2.104, 6.902, 24.21], [4.611, 5.559, 14.133], [4.437, 6.883, 18.853], [4.764, 1.66, 23.11], [9.733, 8.678, 20.971], [6.202, 1.666, 24.633], [9.729, 1.539, 20.954], [9.832, 3.379, 19.215], [4.772, 8.654, 23.107], [0.459, 1.603, 19.248], [5.88, 10.409, 22.823], [9.54, 10.309, 18.914], [2.105, 3.406, 24.208], [5.886, 6.905, 22.809], [4.488, 1.611, 20.784], [3.348, 4.27, 13.369], [4.588, 3.553, 18.974], [3.273, 3.489, 17.205], [8.671, 3.357, 17.359], [1.996, 8.719, 20.793], [7.293, 3.969, 18.734], [10.07, 2.448, 14.596], [3.163, 6.683, 15.083], [3.248, 7.133, 17.064], [1.87, 8.499, 16.68], [8.017, 0.021, 13.671], [5.884, 8.52, 12.474], [4.722, 4.432, 16.061], [8.553, 3.727, 13.971], [0.527, 8.648, 19.346], [7.04, 1.717, 17.244], [0.512, 5.829, 15.008], [6.288, 9.647, 14.29], [4.509, 8.905, 16.453], [2.117, 5.351, 17.272], [4.84, 2.028, 14.221], [4.363, 10.251, 18.89], [2.866, 10.293, 16.929], [5.928, 2.867, 15.816], [4.336, 1.733, 17.091], [2.777, 2.515, 13.914], [8.209, 0.001, 17.236], [1.514, 0.819, 15.8], [9.256, 0.086, 15.38], [1.398, 7.587, 14.856]]}, "structure_after_r2SCAN": {"cell_angstrom": [10.5, 10.5, 30.0], "elements": "Si Si Si O Si O Si O O O O Si Si Si Si O O Si O Si Si O O Si O Si O O Si O O Si O Si O Si Si O Si Si Si O O O O O O O O Si O O O O Si O O O O O O O O O O O O O O O O O O Hf Hf O O O O O O O O O Hf O O O O O O O O Hf O O O Hf O Hf O O Hf O Hf Hf Hf O O O Hf O O Hf Hf O O Hf O O Hf Hf O O O Hf Hf O O Hf Hf O Hf O O O O Hf Hf O O Hf O O O O Sc Sc O O O O Sc O Sc Sc O Sc Sc O O O O O O O Sc Sc O Sc Sc O O Sc", "tags": "101111000111011101011101101001101000010001110000010101001001000001010111211112112111222122212111221211221122222222112222112121111211212112121221111111111111111111111111111111", "positions_angstrom": [[1.122, 4.763, 15.98], [4.583, 10.281, 6.278], [4.536, 6.109, 10.669], [9.823, 10.246, 12.304], [0.576, 9.104, 12.426], [7.326, 3.629, 10.209], [7.96, 3.932, 8.663], [3.571, 0.845, 5.52], [2.392, 4.998, 7.782], [1.962, 3.436, 15.555], [5.742, 6.86, 9.824], [8.99, 6.68, 12.186], [2.43, 1.911, 6.037], [3.028, 10.42, 11.46], [5.674, 3.216, 10.234], [3.066, 0.667, 9.999], [4.439, 0.126, 7.881], [10.53, 1.219, 15.522], [9.932, 1.533, 7.536], [5.95, 2.509, 13.04], [8.877, 10.081, 10.926], [4.729, 6.632, 12.204], [4.771, 2.489, 9.058], [5.972, 8.591, 15.502], [4.842, 4.537, 10.599], [3.667, 1.329, 8.682], [3.155, 6.397, 9.89], [2.744, 3.464, 5.608], [8.448, 7.494, 6.834], [10.412, 7.576, 12.466], [4.354, 9.558, 11.81], [3.612, 7.319, 6.565], [1.206, 9.246, 13.875], [7.721, 10.218, 6.096], [0.664, 5.128, 5.916], [2.115, 6.365, 8.613], [6.062, 6.389, 8.303], [7.421, 1.851, 13.473], [2.249, 4.91, 6.157], [8.604, 1.15, 8.39], [9.87, 1.815, 5.932], [2.654, 1.077, 12.523], [9.695, 8.881, 10.241], [8.943, 6.449, 10.527], [9.361, 3.34, 5.595], [0.924, 1.578, 5.467], [7.606, 2.42, 8.205], [9.434, 7.773, 8.112], [8.337, 8.736, 5.794], [9.852, 7.392, 9.592], [4.711, 6.505, 7.443], [5.582, 2.214, 11.519], [7.852, 10.403, 7.709], [7.434, 9.983, 11.636], [9.651, 4.77, 6.338], [9.295, 4.494, 7.911], [0.73, 6.591, 9.388], [6.132, 10.405, 5.751], [3.072, 6.178, 5.508], [6.252, 4.051, 13.506], [4.128, 8.732, 5.978], [7.008, 7.414, 7.528], [8.808, 6.131, 6.004], [6.715, 4.896, 8.293], [2.352, 7.602, 7.574], [1.715, 9.392, 11.327], [8.712, 0.802, 5.353], [7.744, 7.583, 12.614], [2.51, 1.845, 7.664], [8.951, 0.855, 9.932], [9.855, 6.891, 18.826], [9.093, 5.234, 12.852], [8.722, 1.618, 24.428], [3.163, 6.872, 20.377], [8.379, 10.392, 20.403], [10.374, 4.569, 17.026], [10.064, 1.639, 17.082], [8.692, 3.368, 22.474], [1.995, 3.006, 18.62], [7.289, 1.745, 20.212], [1.037, 8.604, 24.502], [1.855, 7.016, 18.845], [4.572, 5.163, 20.831], [1.99, 1.567, 20.65], [4.846, 5.106, 22.958], [8.725, 8.61, 24.438], [8.689, 10.357, 22.482], [7.155, 8.872, 16.59], [5.966, 3.359, 22.662], [3.476, 1.61, 24.44], [8.695, 6.868, 22.472], [4.615, 8.542, 20.774], [0.722, 6.862, 22.673], [3.197, 3.286, 20.343], [1.806, 10.427, 18.627], [9.856, 5.199, 20.769], [3.478, 8.601, 24.428], [7.436, 6.859, 24.054], [7.798, 3.823, 15.636], [10.102, 5.114, 22.959], [7.269, 5.151, 20.791], [5.842, 7.175, 14.734], [7.43, 3.363, 24.054], [3.443, 6.839, 22.48], [8.524, 6.9, 20.363], [3.138, 10.37, 20.367], [10.102, 8.609, 22.971], [3.436, 10.363, 22.483], [3.437, 3.35, 22.474], [3.476, 5.097, 24.434], [10.102, 1.611, 22.966], [1.035, 1.612, 24.496], [1.032, 5.112, 24.492], [7.433, 10.361, 24.062], [5.892, 8.55, 19.16], [2.085, 5.022, 20.359], [0.714, 3.361, 22.676], [2.187, 10.357, 24.072], [6.286, 8.607, 24.486], [0.715, 10.359, 22.688], [8.408, 3.442, 20.413], [5.942, 5.192, 19.284], [6.281, 5.11, 24.484], [6.96, 10.259, 18.814], [8.722, 5.118, 24.425], [0.599, 5.265, 18.92], [5.666, 1.433, 18.727], [7.034, 6.867, 18.875], [7.284, 8.625, 20.638], [2.185, 6.853, 24.065], [4.668, 5.504, 14.065], [4.507, 6.836, 18.722], [4.845, 1.611, 22.964], [9.814, 8.628, 20.826], [6.283, 1.616, 24.487], [9.811, 1.483, 20.815], [9.909, 3.33, 19.088], [4.854, 8.605, 22.962], [0.545, 1.564, 19.118], [5.961, 10.36, 22.678], [9.614, 10.25, 18.773], [2.186, 3.357, 24.063], [5.968, 6.856, 22.663], [4.572, 1.561, 20.65], [3.432, 4.21, 13.29], [4.663, 3.508, 18.853], [3.36, 3.447, 17.091], [8.758, 3.298, 17.228], [2.071, 8.678, 20.646], [7.367, 3.919, 18.599], [10.134, 2.409, 14.494], [3.232, 6.647, 14.99], [3.307, 7.095, 16.965], [1.924, 8.465, 16.578], [8.063, -0.057, 13.61], [5.912, 8.472, 12.433], [4.816, 4.397, 15.978], [8.609, 3.667, 13.853], [0.608, 8.604, 19.188], [7.144, 1.667, 17.132], [0.608, 5.784, 14.892], [6.328, 9.613, 14.226], [4.567, 8.861, 16.355], [2.2, 5.301, 17.159], [4.894, 1.966, 14.16], [4.437, 10.207, 18.757], [2.933, 10.254, 16.807], [6.012, 2.818, 15.725], [4.43, 1.695, 16.984], [2.836, 2.462, 13.84], [8.288, -0.054, 17.126], [1.605, 0.798, 15.667], [9.335, 0.041, 15.281], [1.458, 7.548, 14.751]]}, "run_times": ["melt and quench of 2 cells with the learned potential PET-MAD, 64 runs (174 atoms): 2,165 to 7,647 s each on 4 vCPUs (AMD EPYC, Intel Xeon).", "r²SCAN relaxation, 128 runs (174 atoms): 92 to 1,336 s each on 16 vCPUs (AMD EPYC, Intel Xeon).", "HSE06 single point, 4 runs (174 atoms): 486 to 856 s each on 16 vCPUs (AMD EPYC, Intel Xeon)."]}